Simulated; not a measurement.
{"formula": "MgHfPd2Bi2", "space_group": "I-42d", "property": "Seebeck coefficient against doping and temperature", "of": {"carriers": "holes"}, "method": {"name": "Boltzmann equation at a constant relaxation time, on HSE06's bands with spin–orbit coupling, as our own script fitted them to its levels and r²SCAN's", "program": "The DFT code and BoltzTraP2 26.3.1", "known_error": "In our tests on five undoped semimetals at 300 K, it had the wrong sign in two, and missed the measured coefficients by 8 to 79 μV/K, while it gave another, Fe₂VAl, a false gap of about 1 eV. In later tests with the DFT code on ScAs and WSi₂, whose bands overlap by over 1 eV, it had the right signs, and missed their small coefficients by up to 7 μV/K. In our tests on 16 doped crystals with gaps under 1 eV in r²SCAN, it missed 66 measured coefficients by 20 μV/K in the median, and nine in ten by under 70."}, "notes": ["BoltzTraP2 interpolated the bands from 296 k-points that symmetry leaves distinct, and misses further points near the edges by about 2 meV.", "Each mass is that of one parabolic band with as many holes and the same conductivity or Seebeck coefficient. Those are of the holes alone, and count the undoped crystal's own among them.", "The values without an axis are for grains of all orientations side by side.", "While one sign of carrier conducts, the coefficient depends on how the relaxation time changes with energy, and not on its length. The second set of values has scattering in proportion to the density of states, which in doped crystals missed measurements by more, nearly always falling short, and sometimes had the wrong sign. Among undoped semimetals it had the measured sign in CoSi, NbP, NbAs, TaAs and ScAs, but on r²SCAN's bands not in Fe₂VAl.", "Doping only moves the Fermi level in the static crystal's bands, which is crude at 10²¹ per cm³. Phonon drag and polarons are left out, and whether the crystal can be so doped or so heated isn't calculated."], "caution": "Some of these results are doubtful; see the notes after them.", "values": {"net_doping_per_cm3": [1e+18, 1e+19, 1e+20, 1e+21], "seebeck_coefficient_microvolt_per_K": {"300 K": [43, 85, 72, 26], "600 K": [36, 55, 111, 53], "900 K": [24, 34, 101, 80]}, "seebeck_coefficient_with_scattering_by_density_of_states_microvolt_per_K": {"300 K": [32, 32, 21, -3], "600 K": [32, 34, 41, 0], "900 K": [40, 41, 49, 9]}, "seebeck_coefficient_by_axis_microvolt_per_K": {"a": {"300 K": [48, 82, 62, 26], "600 K": [38, 54, 100, 53], "900 K": [19, 29, 91, 80]}, "c": {"300 K": [15, 101, 100, 27], "600 K": [31, 58, 139, 53], "900 K": [37, 49, 123, 80]}}, "conductivity_over_relaxation_time_1e18_per_ohm_m_s": {"300 K": [1.8, 2.2, 7.7, 44], "600 K": [4.0, 4.1, 7.6, 43], "900 K": [6.9, 7.0, 9.0, 43]}, "conductivity_over_relaxation_time_by_axis_1e18_per_ohm_m_s": {"a": {"300 K": [2.3, 2.8, 8.5, 42], "600 K": [4.4, 4.6, 8.2, 42], "900 K": [7.4, 7.5, 9.4, 41]}, "c": {"300 K": [0.93, 1.1, 6.0, 47], "600 K": [3.0, 3.1, 6.3, 47], "900 K": [5.9, 6.0, 8.1, 45]}}, "undoped_seebeck_coefficient_microvolt_per_K": {"300 K": 37, "600 K": 34, "900 K": 23}, "undoped_seebeck_coefficient_with_scattering_by_density_of_states_microvolt_per_K": {"300 K": 32, "600 K": 31, "900 K": 39}, "undoped_seebeck_coefficient_by_axis_microvolt_per_K": {"a": {"300 K": 43, "600 K": 36, "900 K": 18}, "c": {"300 K": 4, "600 K": 28, "900 K": 36}}, "undoped_conductivity_over_relaxation_time_1e18_per_ohm_m_s": {"300 K": 1.8, "600 K": 3.9, "900 K": 6.9}, "undoped_conductivity_over_relaxation_time_by_axis_1e18_per_ohm_m_s": {"a": {"300 K": 2.3, "600 K": 4.4, "900 K": 7.4}, "c": {"300 K": 0.93, "600 K": 3.0, "900 K": 5.9}}, "undoped_carriers_of_each_sign_per_cm3": {"300 K": 7.6e+18, "600 K": 2.8e+19, "900 K": 6.2e+19}, "fermi_level_below_the_valence_band_top_eV": {"300 K": [0.02, 0.04, 0.14, 0.48], "600 K": [0.02, 0.03, 0.12, 0.47], "900 K": [0.03, 0.04, 0.1, 0.45]}, "conductivity_mass_in_electron_masses": {"300 K": [0.2, 0.21, 0.37, 0.64], "600 K": [0.33, 0.34, 0.41, 0.65], "900 K": [0.42, 0.43, 0.46, 0.66]}, "seebeck_mass_in_electron_masses": {"300 K": [0.36, 0.38, 0.54, 0.87], "600 K": [0.5, 0.5, 0.56, 0.9], "900 K": [0.58, 0.58, 0.61, 0.93]}, "highest_power_factor_over_relaxation_time_1e10_W_per_m_K2_s": {"300 K": 4.1, "600 K": 12, "900 K": 27}, "doping_at_that_power_factor_per_cm3": {"300 K": 7e+19, "600 K": 1e+21, "900 K": 1e+21}, "seebeck_coefficient_at_that_power_factor_microvolt_per_K": {"300 K": 81, "600 K": 53, "900 K": 80}, "with_a_coefficient_of_at_least_100_microvolt_per_K": {"highest_power_factor_over_relaxation_time_1e10_W_per_m_K2_s": {"300 K": 3.3, "600 K": 11, "900 K": 21}, "doping_at_that_power_factor_per_cm3": {"300 K": 3e+19, "600 K": 2e+20, "900 K": 4e+20}, "seebeck_coefficient_at_that_power_factor_microvolt_per_K": {"300 K": 100, "600 K": 100, "900 K": 100}}, "overlap_of_these_bands_eV": 0.03}, "structure": {"cell": {"a": 6.45, "c": 12.976}, "sites": [["Mg", "4a", 0, 0, 0], ["Hf", "4b", 0, 0, 0.5], ["Pd", "8d", 0.2656, 0.25, 0.125], ["Bi", "8c", 0, 0, 0.2449]], "relaxed_in": "r²SCAN", "starting_structure": "a calculated one from the Open Quantum Materials Database"}, "ground_state": {"method": "r²SCAN", "program": "dft", "energy_above_hull_meV_per_atom": 0, "magnetic_order": "none"}, "notes_on_the_results": {"notes": ["The bands are r²SCAN's, corrected by a fit to HSE06's own levels at 47 k-points. Near the edges the fit misses a point that is left out of it by about 8 meV, on average.", "The bands have an overlap of 0.03 eV, against an overlap of 0.03 eV in r²SCAN with spin–orbit coupling. A narrow gap or an overlap can change much with the method, and these results with it.", "Within 0.3 eV of their top, the valence bands have maxima at a point near k = (0.14, 0, 0) (4 valleys, in one spin–orbit branch). Here k is in the reciprocal axes of the conventional cell. Valleys with a barrier of under 15 meV between them count as one. Where the coupling parts the spins, a valley that is named for a point may lie beside it.", "If the real crystal has a gap, even HSE06 may leave it too narrow or closed, since the structure was relaxed without one, which can move the bonds that set it.", "The undoped crystal's own electrons and holes change the coefficient by 10 μV/K or more up to 10¹⁹ per cm³ at 300 K, up to 10²⁰ at 600 K and up to 10²⁰ at 900 K, and the second set's often at heavier doping and lower temperature too. Those values hang on the overlap, and on giving electrons and holes the same relaxation time.", "The undoped values hang on the overlap, and the coefficient above all on the assumption that electrons and holes have the same relaxation time.", "The highest power factor is sought among the dopings of 10¹⁷ to 10²¹ per cm³ that give the coefficient the carriers' own sign, and leave the Fermi level within 0.5 eV of the overlap. At 600 and 900 K it is still rising at one of those limits. At 300, 600 and 900 K its coefficient is under 100 μV/K in size, so the carriers' own conduction of heat would leave a poor thermoelectric.", "The remaining notes are on the crystal's structure and ground state.", "The ground state's bands, in r²SCAN, touch or overlap only slightly, and that functional can close a real gap."]}, "run_times": {"this_property": ["r²SCAN+SOC single point with band energies, 9 runs (12 atoms, 75 k-points): from 17 s (bands at 5 k-points) to 2.0 min (bands at 57 k-points) on 16 vCPUs, summing to 9.3 min.", "Gaussian-process model of a hybrid's correction to the bands, 4 runs: 2 s each on 4 vCPUs (AMD EPYC), summing to 8 s.", "HSE06+SOC single point with band energies, 6 runs (12 atoms, 16 k-points, light settings): from 1.8 min (bands at 6 k-points) to 5.1 min (bands at 9 k-points) on 32 vCPUs (Intel Xeon), summing to 18 min.", "BoltzTraP2, band interpolation and Boltzmann transport (12 atoms, 18 bands, 296 irreducible k-points): 10 s on 4 vCPUs (AMD EPYC).", "BoltzTraP2, band interpolation and search for valleys (12 atoms, 18 bands, 296 irreducible k-points): 8 s on 4 vCPUs (AMD EPYC).", "Together these used 12 vCPU-hours."]}}